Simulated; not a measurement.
{"formula": "InGa2Sb3", "space_group": "Cc", "property": "point defect", "of": {"defect": "In vacancy"}, "method": {"name": "r²SCAN+rVV10 supercell at one k-point, searched from several starting structures in PBEsol, corrected for its size, and set against HSE06's band edges", "program": "VASP 6.6.1, with our DFT code for the band edges and the permittivity, and pydefect 0.10.1 for the correction", "known_error": "This sort of defect wasn't checked systematically, but donors' levels deeper than 0.1 eV were 0.4 eV from measured ones on average, and anion vacancies' 0.6 eV; formation energies were 0.5 eV off for Schottky and Frenkel pairs, nearly all in halides, and a like calculation of neutral oxygen vacancies was 0.8 eV off."}, "notes": ["At a charge of −1 or above, the vacancy's holes can bond the anions around it in many ways. So further starting structures brought those anions together, or moved one towards the empty site. The most promising new structures, if any, were also relaxed in r²SCAN+rVV10, and count where it finds them clearly lower. A still lower one isn't ruled out.", "The remaining notes are on the crystal's structure and ground state.", "The ground state's two gaps alone don't show whether spin–orbit coupling has inverted the bands.", "With spin–orbit coupling a gap in r²SCAN+rVV10 is usually too narrow, unless the bands are inverted, so it needn't be nearer the real one than the gap without."], "caution": "Some of these results are doubtful; see the notes after them.", "values": {"host_band_gap_eV": 0.64, "stable_charges": [0, -1, -3], "transition_levels": [{"charges": "0/-1", "above_valence_band_eV": 0.19, "below_conduction_band_eV": 0.46, "kind": "probably a shallow acceptor"}, {"charges": "-1/-3", "above_valence_band_eV": 0.31, "below_conduction_band_eV": 0.34}], "formation_energy_with_fermi_level_at_valence_band_top_eV": {"0": 2.22, "-1": 2.41, "-3": 3.02}, "formation_energy_with_fermi_level_in_mid_gap_eV": 2.06, "growth_for_these_energies": {"favours_the_defect": "most", "chemical_potentials_from_elements_at_0_K_eV": {"In": -0.4}, "in_equilibrium_with": ["the phases into which the crystal would decompose, in its place", "elemental Sb", "solid InSb from the Materials Project"]}, "opposite_growth": {"chemical_potentials_from_elements_at_0_K_eV": {"In": 0.0}, "in_equilibrium_with": ["the phases into which the crystal would decompose, in its place", "elemental In"], "adds_to_formation_energy_eV": 0.4}, "unpaired_electrons": {"0": 1, "-1": 0, "-3": 0}}, "structure": {"cell": {"a": 7.64, "b": 13.249, "c": 7.629, "beta": 109.3}, "sites": [["In", "4a", 0, 0.0855, 0], ["Ga", "4a", 0.0002, 0.4168, -0.0002], ["Ga", "4a", 0.4995, 0.246, 0.9993], ["Sb", "4a", 0.3652, 0.4079, 0.1119], ["Sb", "4a", 0.3684, 0.2412, 0.6294], ["Sb", "4a", 0.3898, 0.0817, 0.1312]], "relaxed_in": "r²SCAN+rVV10", "starting_structure": "a calculated one from the Alexandria database"}, "ground_state": {"method": "r²SCAN+rVV10", "program": "our DFT code", "energy_above_hull_meV_per_atom": 7, "magnetic_order": "none"}, "notes_on_the_results": {"notes": ["Charges from +1 to −3 were calculated, in a supercell of 48 atoms whose images lie 11.7 Å apart. There, at one mean-value k-point, away from Γ, VASP relaxed 26 defect structures with PBEsol, and then, with r²SCAN+rVV10, the best at each charge that the defect held. A relaxation stops, often at its first step in the second functional, once it is predicted to gain under 4 meV more in the first or 8 meV in the second, and that gain is counted. One that runs out of steps may have up to 50 meV left. The size correction (after Kumagai and Oba) uses a static permittivity of 14.4 to 15.1 by axis, from our DFT code's perturbation theory with r²SCAN. That functional gives this crystal a direct gap of only 0.32 eV, so the permittivity is a rough one, from a coarse k-mesh that avoids the points of high symmetry.", "Aligned by the mean electrostatic potential, HSE06's valence-band top lies 0.14 eV below r²SCAN+rVV10's, and its conduction-band bottom 0.20 eV above r²SCAN+rVV10's, whose gap is 0.31 eV with the supercell's settings. These values leave out spin–orbit coupling, which narrows the ground state's gap by 0.22 eV. Unless it is said below, a deep level stays put while those edges move, so its depth changes by that edge's shift.", "The level (−1/−3) takes more than one electron at once (negative U), and there the charge −2 lies 0.18 eV higher by a hydrogen-like estimate. At a charge of 0 the hole has a wide orbital made of the band's own states, so that hole's energy is counted from the valence-band top, and moves with it from r²SCAN to HSE06.", "At a charge of −3, its 4 nearest Sb (at first 2.81 Å away) move about 0.45 Å inwards. At a charge of −1, one Sb atom nearby moves 2.3 Å, into the empty site, and then has 3 Sb at 2.91 to 3.01 Å, 1 In at 3.27 Å and 1 Ga at 3.51 Å. At a charge of 0, with one unpaired electron and 45% of the atoms' spin on two Ga and two Sb, one Sb atom nearby moves 2.5 Å, into the empty site, and then has 3 Sb at 2.91 Å and 1 In at 3.34 Å.", "These energies put the crystal 7 meV per atom above its competing phases of other formulas, which is within the functional's error, so it is taken as level with them, which narrows the chemical potentials' range or fixes them.", "The following capture's numbers are only for information, and aren't settled, since a carrier has a wide orbital, which so small a cell confines. At a charge of 0 the defect can capture an electron from the conduction-band bottom, which frees 0.46 eV. The atoms then move, by 4.3 amu^½ Å in mass-weighted distance, and give 0.09 eV to phonons, so the emission peaks at 0.36 eV. By the forces that set off that motion, the phonons' mean energy is 18 meV, and so the Huang–Rhys factor is 5.1. That makes the band 0.10 eV wide at half its height in the cold, and 0.17 eV at 300 K. The two states' parabolas cross 0.35 eV up, which is the classical barrier to capture without light. Any error in HSE06's gap passes into these energies.", "These further numbers aren't settled. A state at a charge of +1 isn't counted, since a carrier is too loosely held for this method to be trusted on its energy. If it is counted, then by r²SCAN+rVV10's own states, at +1, 0, −1 and −3, (+1/0) lies 0.07 eV above the valence-band top. A carrier in a wide orbital is counted from its band edge there, and moves with it from r²SCAN to HSE06. The energy of so spread a hole depends on the cell. At its one k-point, the perfect crystal's highest filled level lies 0.13 eV below the valence-band top.", "The level (0/−1) is probably shallow, since nearly all of its depth is the correction for the cell's size. The size correction reaches 1.5 eV, so the energy at a charge of −3 is less sure. At a charge of −1 and 0 it has in effect become Sb on In's site beside a vacancy of Sb. No barrier to that change was calculated, so a plain vacancy may persist, with other levels. Only the nearest neighbours are listed, so longer bonds may be left out.", "The remaining notes are on the crystal's structure and ground state.", "In r²SCAN+rVV10, a gap as narrow as this crystal's is often half the real one, or less."]}, "run_times": {"this_property": ["Our DFT code, r²SCAN single point, 2 runs (12 atoms): 6 s (3×3×3 k-mesh) and 38 s (5×5×5 k-mesh) on 4 vCPUs.", "Our DFT code, r²SCAN single point with band energies, 4 runs (12 atoms, 4×4×4 k-mesh): from 13 s (bands at 4 k-points) to 68 s (bands at 94 k-points) on 4 vCPUs, summing to 1.9 min.", "Our DFT code, HSE06 single point with band energies (12 atoms, 36 k-points, bands at 1 k-point): 3.6 min on 16 vCPUs (Intel Xeon).", "Our DFT code, r²SCAN DFPT permittivity and Born charges with their ground state (12 atoms, 3×3×3 k-mesh): 8.5 min on 4 vCPUs (AMD EPYC 9R45).", "Our DFT code, r²SCAN DFPT Γ-point phonons with their ground state (12 atoms, 3×3×3 k-mesh): 3.0 min on one H100 GPU.", "pydefect, finite-size charge corrections, 29 runs: 2 to 3 s each on 4 vCPUs (AMD EPYC), summing to 65 s.", "Its runs, timed or not, include those on the perfect crystal, and any on an element, but not those behind its hull of competing phases."]}}